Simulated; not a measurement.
{"formula": "Hg3AsO4", "space_group": "P2_1/c", "property": "effective masses", "method": {"name": "r²SCAN without spin–orbit coupling or phonons, as the bare bands' conductivity masses, averaged over each edge's carriers at 300 K", "program": "The DFT code and BoltzTraP2 26.3.1", "known_error": "In our tests against HSE06 with spin–orbit coupling, r²SCAN's mean masses were 8% off for the electrons of 12 semiconductors and 13% off for the holes of nine, which were mostly too light."}, "notes": ["A carrier's mass is the harmonic mean over directions.", "The distance to the next band is the least at one k-point, among the states within 0.1 eV of the edge.", "Coordinates of k are in the reciprocal axes of the conventional cell."], "structure": {"cell": {"a": 8.967, "b": 5.121, "c": 14.435, "beta": 122.71}, "sites": [["Hg", "4e", 0.036, 0.1511, 0.0801], ["Hg", "4e", 0.2777, 0.1569, 0.4634], ["Hg", "4e", 0.4492, 0.6624, 0.1241], ["As", "4e", 0.2301, 0.632, 0.2737], ["O", "4e", 0.0478, 0.5241, 0.155], ["O", "4e", 0.2231, 0.5374, 0.384], ["O", "4e", 0.236, 0.5395, 0.7704], ["O", "4e", 0.4141, 0.5105, 0.2809]], "relaxed_in": "r²SCAN", "starting_structure": "a measured one from the Crystallography Open Database"}, "values": {"electron_mass_mₑ": 0.27, "electron_masses_by_direction_mₑ": {"normal to the ab plane": 0.19, "along b": 0.3, "along a": 0.42}, "electron_mass_within_layers_mₑ": 0.23, "electron_density_of_states_mass_mₑ": 0.28, "effective_density_of_conduction_states_at_300_K_per_cm3": 3.7e+18, "conduction_bottom_at": "Γ", "distance_to_the_next_conduction_band_eV": 1.37, "hole_mass_mₑ": 0.71, "hole_masses_by_direction_mₑ": {"at 8° from [10−1]": 0.37, "along b": 1.3, "at 22° from [101]": 1.3}, "hole_mass_within_layers_mₑ": 1.1, "hole_density_of_states_mass_mₑ": 0.81, "effective_density_of_valence_states_at_300_K_per_cm3": 1.8e+19, "valence_top_at": "zone-boundary point k = (0.5, 0, 0)", "distance_to_the_next_valence_band_eV": 0.27}, "ground_state": {"method": "r²SCAN", "program": "dft", "energy_above_hull_meV_per_atom": 0, "magnetic_order": "none"}, "notes_on_the_results": {"notes": ["The remaining notes are on the crystal's structure and ground state.", "At its size, the gap in r²SCAN is typically 20 to 40% too narrow, by our tests, and can be under half the real one."]}, "run_times": {"this_property": ["r²SCAN single point with band energies, 6 runs (32 atoms, 18 k-points): from 21 s (bands at 33 k-points) to 2.4 min (bands at 320 k-points) on 16 vCPUs (AMD EPYC), summing to 8.5 min.", "BoltzTraP2, band interpolation and Boltzmann transport (32 atoms, 3 bands, 662 irreducible k-points): 10 s on 4 vCPUs (AMD EPYC).", "Together these used 2.3 vCPU-hours."]}}